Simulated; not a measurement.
{"formula": "Np3As4", "space_group": "I-43d", "property": "electric field gradients and quadrupole couplings", "method": {"name": "r²SCAN", "program": "dft", "known_error": "In our tests on 74 crystals, none a known magnet or with a U, 83 quadrupole couplings lay typically 10% from the measured ones, but small ones can be far off, and in four salts with nearly degenerate d orbitals Fe's Mössbauer splittings were mostly 1.6 to 3 times too large."}, "notes": ["The gradients are for atoms at rest. Vzz is the tensor's principal value of largest size. A coupling is the size of eQVzz/h, for the isotope's tabulated quadrupole moment Q (Stone, IAEA, INDC(NDS)-0833, 2021).", "Spin–orbit coupling is left out, which can move the gradients at and beside Np. In our tests it moved some heavy elements' by next to nothing, and Bi's in Bi₂Se₃ by over half.", "The remaining notes are on the crystal's structure and ground state.", "A partly filled 5f shell has several states in r²SCAN, and a calculation can end in one that is up to 0.1 eV per atom above the lowest, with another gap and another ranking of the magnetic orders. In our tests, r²SCAN's volumes for metals with moments on uranium, plutonium or americium ran from 6% too small to 15% too large.", "The ground state's moments on neptunium are the spins alone, without the orbital moments that spin–orbit coupling brings. The real moments on neptunium, and their order, may be quite different, and in many such metals they vanish.", "DFT can miss strong correlation in the 5f bands of neptunium, so the real states at the Fermi level may be quite different.", "r²SCAN can give a metal moments that are too large, or that the real one lacks, and can choose the wrong order."], "caution": "The crystal's structure or ground state is in some doubt; see the notes after the results.", "values": {"sites": {"Np": {"Vzz_1e21_V_per_m2": null}, "As": {"Vzz_1e21_V_per_m2": -2.82, "asymmetry": 0.61, "isotope": "75As", "quadrupole_coupling_size_MHz": 21.2, "highest_NQR_line_MHz": 11.2}}}, "structure": {"cell": {"a": 8.674}, "sites": [["Np", "12a", 0.375, 0, 0.25], ["As", "16c", 0.0778, 0.0778, 0.0778]], "relaxed_in": "r²SCAN", "starting_structure": "a calculated one from the Materials Project"}, "ground_state": {"method": "r²SCAN", "program": "dft", "energy_above_hull_meV_per_atom": 33, "magnetic_order": "antiferromagnetic"}, "notes_on_the_results": {"notes": ["In 10²¹ V/m², Vzz comes out as −4.68 (asymmetry 0.08) at Np. That isn't given as a value, since the f shell may be partly filled, and this calculation can't be relied on for which of its orbitals are filled.", "By Löwdin's projections, As's p orbital along the axis of Vzz holds 1.21 electrons, and the two across it 1.18 each on average. These counts move charge from anions to cations, so they compare only between sites with like neighbours, and to about 0.03 electron. In our tests an imbalance of under 0.2 electron followed the gradient poorly.", "The gradients are those of the magnetic state, whose order, uneven filling of the orbitals or slight distortion can give a site a gradient or an asymmetry that the structure's symmetry forbids. Where it makes a site's atoms differ, the largest is given. Vzz runs from −2.82 to −2.21 at As and from −4.68 to −2.65 at Np. An NQR line leaves out the hyperfine field of that order, which would split it.", "The remaining notes are on the crystal's structure and ground state.", "In its magnetic order, a distortion strains the crystal by up to 0.8% and shifts atoms by up to 0.02 Å, which is averaged out in the structure that is given."]}, "run_times": {"this_property": ["r²SCAN single point with electric field gradients, 2 runs (14 atoms, spin-polarised): 8.2 min (256 k-points) and 15 min (576 k-points) on 16 vCPUs (AMD EPYC).", "r²SCAN single point (14 atoms, 256 k-points, spin-polarised): 8.3 min on 16 vCPUs (AMD EPYC).", "Together these used 8.4 vCPU-hours."]}}